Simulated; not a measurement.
{"formula": "Ba2YRhO6", "space_group": "Fm-3m", "property": "magnetocrystalline anisotropy and orbital moments", "method": {"name": "r²SCAN with spin–orbit coupling, by second variation with a local stand-in for r²SCAN's exchange–correlation kernel in the spins' response", "program": "dft", "known_error": "On 20 ferromagnetic metals in our tests, given their measured structures and orders, it had the measured easy direction for 15 and the anisotropy constant within a factor of two for 10, but another order can reverse its sign."}, "notes": ["These values belong to the calculated collinear order, which may well not be the real one, and another order would have others.", "The finest k-mesh has 343 points, with 88 empty bands and a smearing of 0.1 eV.", "By its cubic symmetry the crystal has no anisotropy of second order.", "The remaining notes are on the crystal's structure and ground state.", "Without a U, r²SCAN can turn an insulating oxide or halide with moments into a metal.", "r²SCAN can give a metal moments that are too large, or that the real one lacks, and can choose the wrong order."], "caution": "The crystal's structure or ground state is in some doubt; see the notes after the results.", "structure": {"cell": {"a": 8.334}, "sites": [["Ba", "8c", 0.25, 0.25, 0.25], ["Y", "4a", 0, 0, 0], ["Rh", "4b", 0.5, 0.5, 0.5], ["O", "24e", 0.2652, 0, 0]], "relaxed_in": "r²SCAN", "starting_structure": "a calculated one from the Alexandria database"}, "values": {"anisotropy_constant_MJ_per_m3": null}, "ground_state": {"method": "r²SCAN", "program": "dft", "energy_above_hull_meV_per_atom": 0, "magnetic_order": "ferromagnetic"}, "notes_on_the_results": {"notes": ["None of the figures below is given as a value, since it is an oxide or a halide that comes out as a metal, which is often false and then spoils the anisotropy.", "Spin–orbit coupling is added to the collinear state by second variation. In r²SCAN the spin moments within atomic spheres are Rh 0.93, O 0.13 μB. The net spin moment gives μ₀M = 0.16 T.", "Orbital moments within atomic spheres, in second variation, with the spins along a, and positive where parallel to the atom's spin: Rh 0.092; O 0.007 μB.", "The remaining notes are on the crystal's structure and ground state.", "The Rh ions lie on a symmetry axis and, by a rough count from the net moment, may have their d level partly filled. Uniform strains that split it led to no clearly lower state, but no run started from a Jahn–Teller distortion that alternates from ion to ion. So r²SCAN could have missed a gap that needs such a distortion, or an order of the orbitals or charges.", "The ground state leaves out spin–orbit coupling, which is strong on Rh, and can change or remove the moments, and with them the order and any gap."]}, "run_times": {"this_property": ["r²SCAN single point with force-theorem magnetic anisotropy (10 atoms, 7×7×7 k-mesh, spin-polarised): 34 s on 4 vCPUs (AMD EPYC)."]}}